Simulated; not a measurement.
{"formula": "Sc3In3ZrSe8", "space_group": "R-3m", "property": "optical response and colour of a metal", "method": {"name": "r²SCAN+rVV10", "program": "dft", "known_error": "In our tests on 21 metals, its reflectance near 633 nm missed the measured one by 4 percentage points in the median, but by 19 to 28 in copper, TiN and AuAl₂, and in an earlier test by 38 in VN."}, "notes": ["The spectrum is that of independent particles, without local fields or spin–orbit coupling. The free electrons' damping isn't calculated, but taken as 0.1 eV. The transitions between bands are smeared by 0.1 eV, and their lifetimes, which would smooth peaks and dips, are left out.", "A reflectance is a flat surface's at normal incidence, and the colour is that of its mirror reflection in daylight. They and ε are means over polarisations. The film is free-standing and has that mean ε, and the sunlight is AM1.5G. The sphere is far smaller than the wavelength, and a value for a range is a mean over photon energy."], "caution": "Some of these results are doubtful; see the notes after them.", "values": {"unscreened_plasma_energy_of_free_electrons_eV": null, "polarisation_of_plasmon_and_onset": "none, as they are those of the mean ε", "lowest_plasmon_eV": null, "interband_onset_eV": 1.2, "reflectance_percent": {"450 nm": 41, "550 nm": 39, "633 nm": 36, "650 nm": 36}, "permittivity_at_633_nm": {"ε1": 14, "ε2": 5.6}, "interband_ε2": {"0.5 eV": 0.1, "0.75 eV": 0.07, "1 eV": 0.15, "1.25 eV": 1.3, "1.5 eV": 2.8, "2 eV": 5.7, "3 eV": 13, "5 eV": 9.7}, "colour_CIELAB": {"L*": 68, "a*": -1, "b*": -3, "C*": 3}, "sunlight_absorbed_by_an_opaque_piece_percent": 65, "daylight_through_a_10_nm_film_percent": 40, "width_of_hyperbolic_range_eV": 0.0, "absorption_of_a_small_sphere_in_water_um2_per_um3": {"400 to 700 nm": 7.2, "700 to 1350 nm": 0.89}, "mean_interband_ε2_from_800_to_2500_nm": 0.82}, "structure": {"cell": {"a": 7.719, "c": 22.773}, "sites": [["Sc", "9d", 0.5, 0, 0.5], ["In", "9e", 0.5, 0, 0], ["Zr", "3b", 0, 0, 0.5], ["Se", "6c", 0, 0, 0.2335], ["Se", "18h", 0.1662, 0.8338, 0.568]], "relaxed_in": "r²SCAN+rVV10", "starting_structure": "a calculated one from the Alexandria database"}, "ground_state": {"method": "r²SCAN+rVV10", "program": "dft", "energy_above_hull_meV_per_atom": 26, "magnetic_order": "none"}, "notes_on_the_results": {"notes": ["In this method it is a semimetal, whose few free carriers depend on how the Fermi level is smeared. Their plasma energy comes out about 0.3 eV (0.2 across c and 0.4 along c), which is too rough to count as a value, and the plasmon gets none either.", "Up to 8 eV, the mean ε₂ of the transitions between bands has local peaks of 13 at 3.1 eV and 13 at 4.5 eV. It first reaches 1 at 1.20 eV.", "At 633 nm, depending on the polarisation, it reflects 35% across c and 39% along c, a contrast of 5 points by the unrounded values.", "The absorption of a small sphere of it in water has no strong, clear peak between 0.5 and 5 eV, but rises to 48 μm² per μm³ by 5 eV. The sphere's plasmon needs ε₁ near −3.5 and a small ε₂.", "From 4.58 eV to 5.33 eV, ε₁ is negative for one polarisation and positive for another, and that is the widest of several such stretches. But to count as hyperbolic it has to be larger in size than ε₂ in both, and no such range is 0.05 eV wide. Within that stretch it comes nearest at 4.92 eV, where ε is 0.66 + 8.9i across c and −1.1 + 11i along c.", "The remaining notes are on the crystal's structure and ground state.", "The ground state's bands, in r²SCAN+rVV10, touch or overlap only slightly, and that functional can close a real gap."]}, "run_times": {"this_property": ["r²SCAN+rVV10 single point with independent-particle optics (15 atoms, 108 k-points, 128 empty bands): 95 min on 4 vCPUs (AMD EPYC)."]}}